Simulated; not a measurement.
{"formula": "ZrPd2Si2", "space_group": "Cmc2_1", "property": "optical response and colour of a metal", "method": {"name": "r²SCAN", "program": "dft", "known_error": "In our tests on 21 metals, its reflectance near 633 nm missed the measured one by 4 percentage points in the median, but by 19 to 28 in copper, TiN and AuAl₂, and in an earlier test by 38 in VN."}, "notes": ["The spectrum is that of independent particles, without local fields or spin–orbit coupling. The free electrons' damping isn't calculated, but taken as 0.1 eV. The transitions between bands are smeared by 0.1 eV, and their lifetimes, which would smooth peaks and dips, are left out.", "A reflectance is a flat surface's at normal incidence, and the colour is that of its mirror reflection in daylight. They and ε are means over polarisations. The film is free-standing and has that mean ε, and the sunlight is AM1.5G. The sphere is far smaller than the wavelength, and a value for a range is a mean over photon energy.", "The lowest plasmon is taken as the first energy at which ε₁ rises through zero with an ε₂ under 2, or under 5 if that zero is sharp. The strongest peak of energy loss can lie far higher. Over 8 eV ε₁ often grazes zero, so the plasmon can be many eV wide, and another zero could have counted. Its energy hasn't been tested against measurement."], "caution": "The crystal's structure or ground state is in some doubt; see the notes after the results.", "values": {"unscreened_plasma_energy_of_free_electrons_eV": 3.15, "least_unscreened_plasma_energy_over_polarisations_eV": 2.8, "polarisation_of_plasmon_and_onset": "along b", "lowest_plasmon_eV": 17.91, "interband_onset_eV": null, "reflectance_percent": {"450 nm": 44, "550 nm": 47, "633 nm": 49, "650 nm": 50}, "permittivity_at_633_nm": {"ε1": 1.5, "ε2": 16}, "interband_ε2": {"0.5 eV": 41, "0.75 eV": 55, "1 eV": 37, "1.25 eV": 26, "1.5 eV": 24, "2 eV": 16, "3 eV": 12, "5 eV": 9.3}, "colour_CIELAB": {"L*": 74, "a*": 1, "b*": 3, "C*": 4}, "sunlight_absorbed_by_an_opaque_piece_percent": 46, "daylight_through_a_10_nm_film_percent": 29, "width_of_hyperbolic_range_eV": 0.0, "absorption_of_a_small_sphere_in_water_um2_per_um3": {"400 to 700 nm": 16, "700 to 1350 nm": 5.5}, "mean_interband_ε2_from_800_to_2500_nm": 37}, "structure": {"cell": {"a": 3.839, "b": 11.235, "c": 7.341}, "sites": [["Zr", "4a", 0, 0.0901, 0], ["Pd", "4a", 0, 0.1843, 0.3849], ["Pd", "4a", 0, 0.3824, 0.1467], ["Si", "4a", 0, 0.2492, 0.6939], ["Si", "4a", 0, 0.4466, 0.8219]], "relaxed_in": "r²SCAN", "starting_structure": "a calculated one from the Alexandria database"}, "ground_state": {"method": "r²SCAN", "program": "dft", "energy_above_hull_meV_per_atom": 23, "magnetic_order": "none"}, "notes_on_the_results": {"notes": ["The free electrons' plasma energy is 3.15 eV (3.2 along a, 3.4 along b and 2.8 along c). The plasmon is given for light polarised along b, where the crystal conducts best. That polarisation's ε₁ first rises through zero at 0.47 eV, but with an ε₂ of 45 that is too damped to count as a plasmon. The lowest zero that is sharp, or has little loss, is the plasmon at 17.91 eV.", "Up to 8 eV, the mean ε₂ of the transitions between bands has a local peak of 55 at 0.7 eV. For light polarised along b, the ε₂ of the transitions between bands is already over 1 at 0.3 eV, the lowest energy that is looked at, so no onset is given. A clear window, in which it stays under 1 just above the plasmon, is looked for only where the plasmon lies under 5 eV.", "At 633 nm, depending on the polarisation, it reflects 48% along a, 48% along b and 50% along c, a contrast of 2 points.", "The absorption of a small sphere of it in water has no strong, clear peak between 0.5 and 5 eV, but rises to 49 μm² per μm³ by 5 eV. The sphere's plasmon needs ε₁ near −3.5 and a small ε₂.", "From 5.80 eV to 6.71 eV, ε₁ is negative for one polarisation and positive for another, and that is the widest of several such stretches. But to count as hyperbolic it has to be larger in size than ε₂ in both, and no such range is 0.05 eV wide. Within that stretch it comes nearest at 6.00 eV, where ε is −1.1 + 8.1i along a, −0.20 + 8.3i along b and 1.1 + 7.9i along c.", "The remaining notes are on the crystal's structure and ground state.", "Another structure of this formula, one built by analogy with a form of ZrNi₂Si₂, in space group I4/mmm, lies 8 meV per atom below the crystal."]}, "run_times": {"this_property": ["r²SCAN single point with independent-particle optics (10 atoms, 400 k-points, 136 bands, k·p interpolation between the k-points): 6.2 min on 4 vCPUs (Intel Xeon)."]}}